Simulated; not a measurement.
{"material": "amorphous As₅₀Sn₁₀Sb₇Te₃₃", "nominal_atomic_percent": {"As": 50.0, "Sb": 7.0, "Sn": 10.0, "Te": 33.0}, "how_its_cells_were_made": "A learned potential (a NEP) cooled 6 melts of about 100 atoms (starting temperature 1200 K) at 0.7 K/ps, under 0.3 GPa, and another, PET-MAD, annealed them. VASP, in r²SCAN+rVV10 without spin, then relaxed each glass's atoms and volume at 0 K. The melts were cooled under a load, which was chosen to bring six trial glasses near their measured densities. So fast a quench leaves more disorder than a real glass has, and the composition may really crystallise or unmix.", "cell": "Number 3 of 6. One cell's values scatter about the glass's.", "atoms_in_the_cell": {"As": 49, "Sb": 7, "Sn": 10, "Te": 32}, "structure": {"method": "A learned potential's quench, last relaxed in r²SCAN+rVV10 by our DFT code.", "cubic_cell_side_angstrom": 14.217, "positions_angstrom": {"As": [[13.32, 2.51, 11.2], [10.7, 13.41, 2.31], [1.23, 5.17, 0.59], [2.49, 6.35, 10.49], [3.42, 10.3, 8.29], [11.5, 6.06, 4.74], [11.4, 0.98, 10.95], [9.97, 7.41, 7.04], [3.41, 8.37, 11.74], [4.63, 12.18, 9.23], [1.23, 1.89, 12.35], [1.63, 8.35, 13.46], [1.38, 10.91, 6.94], [3.42, 4.15, 0.12], [8.29, 6.25, 3.09], [13.17, 8.23, 10.72], [12.59, 3.7, 13.24], [0.89, 7.8, 9.18], [3.82, 7.15, 2.32], [2.7, 10.11, 0.67], [1.1, 13.72, 12.74], [11.55, 6.52, 8.73], [12.93, 5.45, 6.94], [7.82, 11.76, 3.02], [10.36, 8.61, 12.82], [2.55, 10.3, 4.87], [1.3, 13.38, 6.84], [10.82, 4.29, 1.67], [3.65, 11.32, 12.91], [1.18, 12.72, 10.46], [8.85, 13.91, 3.9], [3.49, 13.68, 13.58], [2.03, 9.71, 10.22], [12.24, 13.74, 9.1], [4.97, 6.13, 0.38], [7.14, 6.61, 5.3], [13.0, 12.01, 10.71], [0.43, 0.28, 8.91], [5.67, 4.69, 5.37], [12.78, 3.04, 2.67], [14.14, 9.82, 12.43], [8.68, 5.36, 6.75], [9.55, 11.21, 1.25], [12.28, 9.73, 14.1], [3.88, 5.06, 3.66], [0.1, 2.92, 0.68], [9.45, 2.28, 1.11], [9.74, 4.44, 3.94], [11.57, 1.03, 0.86]], "Sb": [[6.59, 11.5, 7.52], [4.29, 1.36, 3.57], [11.08, 8.5, 3.38], [3.79, 4.47, 7.52], [2.92, 2.1, 10.28], [8.13, 12.59, 13.54], [10.23, 12.76, 5.98]], "Sn": [[6.0, 2.15, 13.74], [9.84, 5.6, 12.72], [7.42, 5.74, 9.3], [3.93, 11.76, 3.05], [6.75, 9.38, 11.08], [3.79, 0.1, 7.5], [4.58, 8.74, 5.92], [14.15, 0.58, 4.62], [0.84, 8.76, 3.3], [8.59, 2.33, 7.39]], "Te": [[8.7, 8.6, 0.65], [2.0, 14.06, 2.6], [2.64, 2.34, 5.69], [10.91, 1.68, 5.51], [12.69, 7.5, 1.23], [6.5, 14.15, 1.4], [0.42, 11.14, 1.48], [5.18, 0.2, 11.68], [9.39, 10.67, 11.48], [12.51, 12.28, 3.79], [7.16, 6.64, 12.1], [10.29, 4.58, 9.94], [0.02, 5.68, 12.52], [8.04, 8.67, 8.39], [8.7, 10.34, 5.12], [7.04, 2.55, 4.83], [4.36, 4.11, 11.79], [8.34, 13.56, 8.25], [13.07, 9.17, 5.36], [13.79, 5.22, 3.69], [12.54, 10.17, 8.97], [12.88, 2.84, 7.26], [6.04, 10.47, 13.78], [5.33, 13.33, 5.16], [1.16, 4.14, 8.88], [6.33, 3.07, 9.31], [6.68, 4.53, 1.7], [4.6, 6.96, 8.88], [5.69, 8.79, 3.09], [8.76, 2.58, 12.79], [2.62, 6.43, 5.58], [11.35, 13.54, 13.07]]}}, "density": {"method": "The volume that VASP's r²SCAN+rVV10 gave after the learned potential's quench.", "known_error": "It was about 4% under the measured density in 32 chalcogenide glasses and films.", "g_per_cm3": 5.66}, "thermal_conductivity": {"method": "Calculated by the harmonic theory of Allen and Feldman, in r²SCAN+rVV10 without spin, by our plane-wave PAW DFT code. That relaxed the cell's atoms again at its volume, to 0.003 eV/Å, and found its force constants by perturbation theory, at 300 eV and Γ. They were interpolated to 4×4×4 wavevectors. The long-ranged forces of the Born charges are left out in this cell, where the filled and empty levels at that k-point, which may be a defect's, lie within 0.5 eV, and the levels there are smeared by 0.05 eV. A mode's diffusivity sums its couplings to the others by the heat flux, and we gave that sum's delta function a Gaussian's standard deviation of 0.35 meV, which is four spacings of the lower half of the modes. The modes have Bose–Einstein statistics, and the structure is frozen at every temperature. Anharmonicity, the long free paths of sound waves, any electrons' heat and a film's interfaces are left out.", "known_error": "It usually reads low, and it failed its check on changes. For about 35 chalcogenide glasses and films at room temperature, it gave a median of about 0.75 of the measured value, and 0.6 to 1.15 for eight in ten. Most bulk selenides read about 0.7, as did Ge₂Sb₂Te₅, the best-measured film, while one laboratory's films and two Te-rich glasses mostly read high. It followed the changes among bulk Ge–Ga–Se glasses, but among like tellurides it did worse than assuming none. Other temperatures are unchecked, and many such glasses soften or crystallise below 600 K.", "at_300_k_w_per_m_k": 0.172, "along_x_y_and_z_at_300_k_w_per_m_k": [0.175, 0.169, 0.171], "by_temperature_w_per_m_k": {"100 K": 0.159, "150 K": 0.167, "200 K": 0.169, "250 K": 0.171, "300 K": 0.172, "400 K": 0.173, "500 K": 0.173, "600 K": 0.173}}, "run_times": ["r²SCAN+rVV10 relaxation, perturbation theory and Allen–Feldman sums in our DFT code (98 atoms): 1,080 s on 16 vCPUs (Intel Xeon)."]}